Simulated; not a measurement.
{"formula": "Sc2TaPd9", "space_group": "P4/mmm", "property": "optical response and colour of a metal", "method": {"name": "r²SCAN", "program": "dft", "known_error": "In our tests on 21 metals, its reflectance near 633 nm missed the measured one by 4 percentage points in the median, but by 19 to 28 in copper, TiN and AuAl₂, and in an earlier test by 38 in VN."}, "notes": ["The spectrum is that of independent particles, without local fields or spin–orbit coupling. The free electrons' damping isn't calculated, but taken as 0.1 eV. The transitions between bands are smeared by 0.1 eV, and their lifetimes, which would smooth peaks and dips, are left out.", "A reflectance is a flat surface's at normal incidence, and the colour is that of its mirror reflection in daylight. They and ε are means over polarisations. The film is free-standing and has that mean ε, and the sunlight is AM1.5G. The sphere is far smaller than the wavelength, and a value for a range is a mean over photon energy.", "The lowest plasmon is taken as the first energy at which ε₁ rises through zero with an ε₂ under 2, or under 5 if that zero is sharp. The strongest peak of energy loss can lie far higher. Over 8 eV ε₁ often grazes zero, so the plasmon can be many eV wide, and another zero could have counted. Its energy hasn't been tested against measurement."], "values": {"unscreened_plasma_energy_of_free_electrons_eV": 3.32, "polarisation_of_plasmon_and_onset": "none, as they are those of the mean ε", "lowest_plasmon_eV": 9.21, "interband_onset_eV": null, "reflectance_percent": {"450 nm": 61, "550 nm": 61, "633 nm": 61, "650 nm": 60}, "permittivity_at_633_nm": {"ε1": 19, "ε2": 42}, "interband_ε2": {"0.5 eV": 5.9, "0.75 eV": 2.9, "1 eV": 8.1, "1.25 eV": 13, "1.5 eV": 27, "2 eV": 43, "3 eV": 23, "5 eV": 7.2}, "colour_CIELAB": {"L*": 83, "a*": 1, "b*": 1, "C*": 1}, "sunlight_absorbed_by_an_opaque_piece_percent": 44, "daylight_through_a_10_nm_film_percent": 10, "width_of_hyperbolic_range_eV": 0.0, "absorption_of_a_small_sphere_in_water_um2_per_um3": {"400 to 700 nm": 8.0, "700 to 1350 nm": 1.6}, "mean_interband_ε2_from_800_to_2500_nm": 11}, "structure": {"cell": {"a": 3.953, "c": 11.902}, "sites": [["Sc", "2g", 0, 0, 0.3377], ["Ta", "1a", 0, 0, 0], ["Pd", "1c", 0.5, 0.5, 0], ["Pd", "2e", 0, 0.5, 0.5], ["Pd", "2h", 0.5, 0.5, 0.3296], ["Pd", "4i", 0, 0.5, 0.1595]], "relaxed_in": "r²SCAN", "starting_structure": "a calculated one from the Alexandria database"}, "ground_state": {"method": "r²SCAN", "program": "dft", "energy_above_hull_meV_per_atom": 0, "magnetic_order": "none"}, "notes_on_the_results": {"notes": ["The mean ε₁ first rises through zero at 0.60 eV, but with an ε₂ of 8.4 that is too damped to count as a plasmon. The lowest zero that is sharp, or has little loss, is the plasmon at 9.21 eV.", "Up to 8 eV, the mean ε₂ of the transitions between bands has a local peak of 43 at 2.0 eV. It is already over 1 at 0.3 eV, the lowest energy that is looked at, so no onset is given. A clear window, in which it stays under 1 just above the plasmon, is looked for only where the plasmon lies under 5 eV.", "Between 0.5 and 5 eV, a small sphere of it in water absorbs with its most prominent peak at 0.59 eV, where its cross-section for each volume is 6.9 μm² per μm³ and ε is −2.8 + 7.1i for the polarisation that absorbs most. By 5 eV that cross-section has risen further, to 71. The sphere's plasmon needs ε₁ near −3.5 and a small ε₂.", "From 2.36 eV to 2.78 eV, ε₁ is negative for one polarisation and positive for another. But to count as hyperbolic it has to be larger in size than ε₂ in both, and no such range is 0.05 eV wide. Within that stretch it comes nearest at 2.71 eV, where ε is −3.2 + 28i across c and 3.6 + 33i along c."]}, "run_times": {"this_property": ["r²SCAN single point with independent-particle optics (12 atoms, 324 k-points, 162-point k-mesh for the optics, 216 bands, k·p interpolation between the k-points): 2.7 min on 4 vCPUs (AMD EPYC)."]}}